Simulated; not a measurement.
{"formula": "Tl2PtI5", "space_group": "Fmmm", "property": "relaxed structure and formation energy", "method": {"name": "r²SCAN+rVV10", "program": "our DFT code", "known_error": "On layered crystals in our tests, it missed measured formation enthalpies by 0.08 eV per atom and volumes by 1.9% on average. Its competing phases and elements may have used any of our builds. Put on one zero, their energies agreed within 0.13 meV per atom in nine of ten, but about one magnetic run in fifty ended in another state."}, "notes": ["A learned potential took the relaxation's first steps, and DFT finished it. No distortion of lower symmetry was looked for, except any that an order of spins or orbitals brings, so the crystal may be unstable against one.", "The values with spin–orbit coupling rest on a further run, with no atom moved. All the others leave it out. In our tests on six compounds, our DFT code and VASP differed by 0.01 eV per atom on average in the coupling's effect on the formation energy.", "The hull is built from a list of measured and predicted phases of these elements, in the same method. Most of those were relaxed by a learned potential and then loosely by DFT, which in a few left the potential's cell as it was.", "In our tests the cohesive energies of 22 transition metals missed by 0.4 eV per atom on average, and a compound carries its elements' errors in proportion.", "Without spin–orbit coupling, which lowers free atoms of Tl, Pb, Bi and Po, the cohesive energy is too high.", "The states at the Fermi level are averaged over about 0.1 eV.", "A label such as I1 counts that element's sites, in the structure's order.", "The formation energy is relative to hcp Tl, fcc Pt and solid I₂.", "Our list of phases has no other structure of this formula, so none was compared."], "caution": "Some of these results are doubtful; see the notes after them.", "values": {"formation_energy_eV_per_atom": -0.363, "energy_above_hull_meV_per_atom": 111, "cohesive_energy_eV_per_atom": 2.62, "band_gap_eV": 0.0, "states_at_fermi_level_per_eV_per_atom": 0.06, "unenhanced_sommerfeld_coefficient_mJ_per_K2_per_mol_of_atoms": 0.15, "density_g_per_cm3": 6.56, "volume_Å3_per_atom": 39.2, "magnetic_order": "none", "formation_energy_with_spin_orbit_eV_per_atom": -0.31, "band_gap_with_spin_orbit_eV": 0.0, "states_at_fermi_level_with_spin_orbit_per_eV_per_atom": 0.07, "dimensions_of_bonding": 2, "is_polar": false, "nearest_neighbours_Å": {"Pt–I": 2.67, "Tl–I": 3.16}, "neighbours": {"Tl": "7 I (1 at 3.16, 4 at 3.64 and 2 at 3.72 Å) and 2 Tl at 3.50 Å", "Pt": "6 I (4 at 2.67 and 2 at 2.88 Å) [PtI₆ octahedron]", "I1": "2 Pt at 2.88 Å and 2 Tl at 3.16 Å", "I2": "1 Pt at 2.67 Å and 3 Tl (2 at 3.64 and 1 at 3.72 Å)"}, "lowest_mixture_of_other_formulas": [{"formula": "Tl2PtI6", "space_group": "P2_1/c", "share_of_atoms": 0.844, "formation_energy_eV_per_atom": -0.454, "structure_is_from": "our own calculations"}, {"formula": "TlI", "space_group": "Cmcm", "share_of_atoms": 0.125, "formation_energy_eV_per_atom": -0.724, "structure_is_from": "the Materials Project"}, {"formula": "Pt", "share_of_atoms": 0.031}], "energy_above_that_mixture_meV_per_atom": 111}, "structure": {"cell": {"a": 5.754, "b": 13.123, "c": 16.613}, "sites": [["Tl", "8i", 0, 0, 0.3098], ["Pt", "4a", 0, 0, 0], ["I", "4b", 0, 0, 0.5], ["I", "16m", 0, 0.1417, 0.1157]], "relaxed_in": "r²SCAN+rVV10", "before_relaxation": {"source": "a calculated one from the Alexandria database", "space_group": "Fmmm", "cell": {"a": 5.802, "b": 14.621, "c": 17.17}, "sites": [["Tl", "8i", 0, 0, 0.3139], ["Pt", "4a", 0, 0, 0], ["I", "4b", 0, 0, 0.5], ["I", "16m", 0, 0.1278, 0.113]]}}, "notes_on_the_results": {"notes": ["Through its 7 I, Tl shares faces with 2 Tl and 2 Pt, edges with 2 Tl and 1 Pt, and a corner with 1 Tl. Through its 6 I, Pt shares faces with 4 Tl, edges with 2 Tl, and corners with 2 Pt (Pt–I–Pt 180°).", "The strongest bonds, judged by their lengths, form layers, and the shortest contact between those is I–I at 4.04 Å.", "No lower state came from starting with parallel or opposed spins.", "In our runs, under 1% of the halogen-rich crystals that began from a measured structure were metals without moments. So the real crystal may distort, split its valences or take moments, and have a gap, though HSE06 seldom opened one in such a metal's own structure."]}, "run_times": {"relaxation_and_ground_state": ["The learned potential PET-MAD, first guess at the structure, which DFT may not use (8 atoms): 8 s on 4 vCPUs (AMD EPYC).", "Our DFT code, r²SCAN+rVV10 single point, 7 runs (8 atoms): from 14 s (60 k-points, light settings) to 20 s (75 k-points, spin-polarised, light settings) on 4 vCPUs (Intel Xeon), summing to 1.9 min.", "Our DFT code, r²SCAN+rVV10 single point, 4 runs (16 atoms, spin-polarised, light settings): from 9 s (30 k-points) to 25 s (48 k-points) on 16 vCPUs (Intel Xeon), summing to 67 s.", "Our DFT code, r²SCAN+rVV10 relaxation, 3 runs (8 atoms): from 9 s (160 k-points, 2 steps) to 28 s (160 k-points, 7 steps) on 16 vCPUs (Intel Xeon), summing to 61 s.", "Our DFT code, r²SCAN+rVV10 single point with band energies (8 atoms, 160 k-points, bands at 147 k-points): 13 s on 16 vCPUs (AMD EPYC).", "Our DFT code, r²SCAN+rVV10 single point with density of states (8 atoms, 75 k-points, 600-point k-mesh for the density of states): 10 s on 16 vCPUs (Intel Xeon).", "Our DFT code, r²SCAN+rVV10+SOC single point with density of states (8 atoms, 75 k-points, 600-point k-mesh for the density of states): 37 s on 16 vCPUs (Intel Xeon).", "Together these used 58 vCPU-minutes."]}}